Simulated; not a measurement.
{"formula": "Ni3Pt", "space_group": "P6_3/mmc", "property": "electric field gradients and quadrupole couplings", "method": {"name": "r²SCAN", "program": "our DFT code", "known_error": "These runs use our DFT code's usual PAW data, as the ground state did."}, "notes": ["The gradients are for atoms at rest. Vzz is the tensor's principal value of largest size. A coupling is the size of eQVzz/h, for the isotope's tabulated quadrupole moment Q (Stone, IAEA, INDC(NDS)-0833, 2021).", "Spin–orbit coupling is left out, which can move the gradients at and beside Pt. In our tests it moved some heavy elements' by next to nothing, and Bi's in Bi₂Se₃ by over half.", "We haven't compared a gradient at Pt with measurement, so the known error doesn't cover it.", "The gradients are those of the magnetic state, whose order, uneven filling of the orbitals or slight distortion can give a site a gradient or an asymmetry that the structure's symmetry forbids. Where it makes a site's atoms differ, the largest is given. An NQR line leaves out the hyperfine field of that order, which would split it.", "The remaining notes are on the crystal's structure and ground state.", "r²SCAN can give a metal moments that are too large, or that the real one lacks, and can choose the wrong order."], "caution": "Some of these results are doubtful; see the notes after them.", "values": {"sites": {"Ni": {"Vzz_1e21_V_per_m2": -2.3, "asymmetry": 0.46, "isotope": "61Ni", "quadrupole_coupling_size_MHz": 9.01, "highest_NQR_line_MHz": 4.66}, "Pt": {"Vzz_1e21_V_per_m2": -0.41, "asymmetry": 0.0, "Vzz_axis": "along c"}}}, "structure": {"cell": {"a": 5.144, "c": 4.168}, "sites": [["Ni", "6h", 0.837, 0.674, 0.25], ["Pt", "2c", "1/3", "2/3", 0.25]], "relaxed_in": "r²SCAN", "starting_structure": "a calculated one from the Alexandria database"}, "ground_state": {"method": "r²SCAN", "program": "our DFT code", "energy_above_hull_meV_per_atom": 33, "magnetic_order": "ferromagnetic"}, "notes_on_the_results": {"notes": ["By Löwdin's projections in our DFT code, Pt's d orbitals hold 9.07 electrons, and dxy + dx²−y² − (dxz + dyz)/2 − dz² is 0.00, with z along the axis of Vzz. These counts move charge from anions to cations, so they compare only between sites with like neighbours, and to about 0.03 electron. A positive imbalance makes Vzz more positive, but uneven p orbitals, which aren't counted, often outweigh it.", "The gradient at Pt is what is left of large parts that cancel.", "The gradient at Ni is less sure than the known error says. In our repeats of gradients over 0.3 × 10²¹ V/m² that passed our other checks, our DFT code's and VASP's sizes differed by over a quarter at 17 of 48 sites of Ni, against 4% of the sites of most other elements.", "At Ni, a coarser mesh of k-points may change the gradient by up to a quarter, or by 0.04 × 10²¹ V/m² where it is small.", "The remaining notes are on the crystal's structure and ground state.", "The crystal lies 33 meV per atom above another structure of this formula, one from the Materials Project in space group Pm-3m."]}, "run_times": {"this_property": ["Our DFT code, r²SCAN single point with electric field gradients (8 atoms, 5,120 k-points, spin-polarised): 55 s on 16 vCPUs (Intel Xeon).", "Our DFT code, r²SCAN single point with electric field gradients on a coarser k-mesh as a check (8 atoms, 2,205 k-points, spin-polarised): 96 s on 4 vCPUs (Intel Xeon).", "Our DFT code, r²SCAN single point (8 atoms, 1,200 k-points, spin-polarised): 92 s on 4 vCPUs (AMD EPYC).", "Together these used 27 vCPU-minutes."]}}